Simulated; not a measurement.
{"formula": "Mn3Nb6O11", "space_group": "P-3m1", "property": "magnetic ground state among collinear orders", "method": {"name": "r²SCAN+U (U = 1.7 eV on Mn)", "program": "dft", "known_error": "On oxides and halides with a U in our tests, it told rightly whether a magnet has a net moment or is an antiferromagnet in 158 of 184, missed measured ordered moments by 0.3 μB on average, and gave an order to 10 of 11 that really have none. Its competing phases and elements may have used one too. Put on one zero, their energies agreed within 0.13 meV per atom in nine of ten, but about one magnetic run in fifty ended in another state."}, "notes": ["The moments are spins alone, and a site's is that within a sphere whose radius is about 0.4 of its atom's shortest bond.", "A label such as Mn1 counts that element's sites, in the structure's order.", "In our tests on oxides of divalent Mn or Ni, the gap in r²SCAN with a U was mostly too narrow, by up to 1.8 eV."], "caution": "Some of these results are doubtful; see the notes after them.", "structure": {"cell": {"a": 6.086, "c": 7.646}, "sites": [["Mn", "1a", 0, 0, 0], ["Mn", "2d", "1/3", "2/3", 0.0697], ["Nb", "6i", 0.1543, 0.8457, 0.6486], ["O", "2d", "1/3", "2/3", 0.8029], ["O", "3f", 0.5, 0, 0.5], ["O", "6i", 0.1566, 0.8434, 0.1841]], "relaxed_in": "r²SCAN+U (U = 1.7 eV on Mn)", "starting_structure": "a calculated one from the Materials Project"}, "values": {"magnetic_order": "antiferromagnetic", "kind_of_order_is_decided_in_this_method": false, "net_moment_μB_per_formula_unit": 0.0, "site_moments_μB": {"Mn1": [4.21, -4.21], "Mn2": [4.04, -4.04]}, "list_of_orders": [{"order": "the ground state's order (spins opposed in all of the Mn1–Mn2 pairs at 3.55 Å and all of the Mn2–Mn2 pairs at 7.48 Å)", "energy_meV_per_magnetic_atom": -29}, {"order": "spins opposed in all of the Mn1–Mn2 pairs at 3.55 Å and none of the Mn2–Mn2 pairs at 7.48 Å", "energy_meV_per_magnetic_atom": -28}, {"order": "spins opposed in 2/3 of the Mn1–Mn2 pairs at 3.55 Å and 1/3 of the Mn2–Mn2 pairs at 7.48 Å", "energy_meV_per_magnetic_atom": -22}, {"order": "parallel spins", "energy_meV_per_magnetic_atom": 0}]}, "ground_state": {"method": "r²SCAN+U", "program": "dft", "energy_above_hull_meV_per_atom": 0}, "notes_on_the_results": {"notes": ["By their coarse meshes of k-points, the list's energies can be several meV off.", "The lowest calculated mixture of competing phases rests on the fitted energy of Mn, with which that metal's compounds are usually off by 0.1 eV for each of its atoms, and seldom by over 0.3. Alloys and other metal-rich compounds of Mn are left out in r²SCAN+U, and one of them might lower the mixture.", "The magnetic order is undecided, since the lowest states are too close to rank with confidence. One of them has a net moment of 5.0 μB per formula unit, and the values are for another. Spins are opposed in all of the Mn1–Mn2 pairs at 3.55 Å and in none of the Mn2–Mn2 pairs at 3.67 Å.", "This is the lowest state found from ten collinear starts. The list's distances and energies, per Mn, are from rougher runs with fewer k-points, on the structure relaxed from parallel spins. With the two compared states relaxed and with the full k-points, this state lies 29 meV per Mn below parallel spins. The gap depends on the order: in r²SCAN+U and on the same k-points, another state, with a net moment of 5.0 μB per formula unit, has a gap that is 0.11 eV narrower. The list leaves out further states, from −21 up."]}}